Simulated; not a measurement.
{"step": "Al(CH2CHCH2)Cl2* → AlCl2* + CH2CHCH2*", "face": "CoAl(110)", "about": "Part of a network of reactions for the thermal atomic layer deposition of CoAl on itself. The slab was cut from the crystal at rev-vdW-DF2's lattice (a = 2.839 Å), and is 6.2 Å thick, with its lowest 50% of atoms held and Al and Co outermost. It's the face that NiAl and RhAl have lowest in rev-vdW-DF2, and its surface energy is 5% above that of CoAl's own lowest, (210), at the middle of the film's range of chemical potentials. In rev-vdW-DF2's tests of this slab with Cl, CO and an adatom, a finer k-mesh than the energies' moved an energy of adsorption by up to 0.02 eV (0.8%), a wider cell (where the site was the same) by 0.006 eV (0.3%), and more held layers by 0.04 eV (1.9%), where the percentages are of those energies' mean size. The clean slab has no moment in rev-vdW-DF2, but r²SCAN+rVV10 has a magnetic state that is 41 meV an atom lower, which isn't used.", "method": "Plane-wave PAW DFT in our DFT code. rev-vdW-DF2 made the structures and vibrations, from starts that learned potentials proposed, and r²SCAN+rVV10, optB88-vdW and RPBE are single points on those structures. optB88-vdW is close kin to rev-vdW-DF2, so their agreement shows little, and RPBE has no dispersion, so it binds large fragments too weakly. A star marks what is adsorbed. Each fragment is alone in its cell on a clean face, where a film that grows is crowded and rough. Energies are electronic, with no zero-point energy unless they say so. The slab is Al32Co32, with its lowest 32 atoms held, in a cell of 0.91 nm² by 22.5 Å, with a dipole correction. Its k-mesh is 2×2 shifted for structures and 3×3 shifted for energies, which are extrapolated from a Gaussian smearing of 0.2 eV. Each energy had a search for lower electronic states. rev-vdW-DF2's also tested for a magnet, and the other methods have spin only where it found one. Wavenumbers are with the slab held still, so by the reduced mass the stretch of a bond to one of its atoms is too low, by up to about half where that atom is much the lighter. Reactants and products are each at their lowest found, and apart, from runs that aren't among those timed here. Free molecules and solids were relaxed in rev-vdW-DF2 too, in cells and meshes of their own, and each method has one cutoff for them and the slab. Atoms count as bonded within 1.22 times the sum of their covalent radii plus 0.1 Å, and hollows of different stacking aren't told apart.", "search": "The learned potential PET-MAD began 32 scans, and refined the lowest, which it also tried at 24 other places. Another learned potential climbed from 32 copies of the lowest tops. DFT tried 4 of the lowest paths, and a lower one may exist. Moves between sites and conformers are taken to be faster than the step. One calculator jumped between all these structures, which is the likely cause of any warning on its trajectory's energy.", "known_errors": ["Against 15 barriers of small molecules on Ru, Rh, Ir and NiAl, derived from measurements (three are those of functionals that match molecular beams, one of them RPBE), the mean absolute error was 0.41 eV (46% of the mean size) in rev-vdW-DF2, 0.50 (55%) in r²SCAN+rVV10, 0.35 (39%) in optB88-vdW and 0.16 (18%) in RPBE. On average rev-vdW-DF2 put the 7 from the gas 0.56 eV (77%) too low, the 5 splittings on the surface 0.29 eV (31%) too low and the 3 recombinations 0.28 eV (22%) too high. In rev-vdW-DF2, 29 differences between them of over 0.2 eV (0.87 on average) were 58% off, and 86% had the right sign. So rev-vdW-DF2 missed our pass mark (0.2 eV and 25%, with differences under 50% off and 85% right in sign). RPBE met it. Trends between faces are barely tested. No measured case had a halogen, a precursor or a large ligand, or was on Mo or a silicide.", "In all 26 whole reactions that were checked against tabulated enthalpies (of metal halides, carbonyls and RuO₄), all four methods put the way from the gaseous precursor to the film too far uphill, by a mean 1.6 to 1.9 eV a molecule (47% to 57% of the mean size). Their spread doesn't show this error, and how it's shared among the steps is unknown.", "A random 162 steps were searched again on PET-MAD alone, about three times as hard and from another seed. In rev-vdW-DF2 its top was over 0.1 eV lower (about 14% of a typical barrier) in 24, and that much higher in 11. Only 10 of the lower ones were converged saddles that lead to the products, and those were at most 0.5 eV lower.", "As a test of the program alone, VASP made r²SCAN+rVV10 single points on the same structures for 1099 steps of smaller fragments without spin. Its barriers differed from our DFT code's by a mean 0.004 eV (0.6% of their mean size), and by at most 0.03."], "outcome": "The top is a saddle that was converged on DFT's forces, with a negative curvature along its mode. DFT relaxations from its two sides gave the structures before and after it. Those could stop at 0.05 eV/Å, so either may be a shelf and no true minimum.", "top_above_the_reactants_eV": {"rev-vdW-DF2": 0.0, "r²SCAN+rVV10": 0.01, "optB88-vdW": -0.01, "RPBE": -0.02, "range": "0.03 eV, of values near zero (0.02 eV without RPBE)"}, "top_above_the_free_molecule_eV": {"rev-vdW-DF2": -2.99, "r²SCAN+rVV10": -3.28, "optB88-vdW": -2.85, "RPBE": -1.51, "range": "1.77 eV, 67% of their mean size (0.43 eV without RPBE)", "signs": "agree"}, "reaction_energy_eV": {"rev-vdW-DF2": -0.11, "r²SCAN+rVV10": -0.21, "optB88-vdW": -0.09, "RPBE": -0.17, "range": "0.12 eV, 83% of their mean size (0.12 eV without RPBE)", "signs": "agree"}, "rates": {"about": "By transition-state theory, at kT/h over the highest in free energy of the top and the two sides, with no tunnelling, diffusion or count of equivalent paths. Where two fragments meet, a constant is per site, and is to be multiplied by both coverages. The adsorbate's atoms vibrate harmonically on a rigid slab, with imaginary modes and those under 50 cm⁻¹ raised to that, which understates the entropy of what is loosely bound.", "°C": [200, 300, 400], "forward": {"rev-vdW-DF2_zero_point_change_to_the_top_eV": -0.01, "rev-vdW-DF2_prefactor_over_the_top_at_300_°C_per_s": "2.6e+12", "log10_rate_constant_per_s": {"rev-vdW-DF2": [12.5, 12.5, 12.5], "r²SCAN+rVV10": [12.3, 12.4, 12.4], "optB88-vdW": [12.6, 12.5, 12.5], "RPBE": [12.7, 12.6, 12.6], "range": [0.4, 0.2, 0.2], "range_without_RPBE": [0.3, 0.1, 0.1]}}, "backward": {"rev-vdW-DF2_zero_point_change_to_the_top_eV": 0.01, "rev-vdW-DF2_prefactor_over_the_top_at_300_°C_per_s": "1.0e+12", "log10_rate_constant_per_s": {"rev-vdW-DF2": [10.8, 11.0, 11.1], "r²SCAN+rVV10": [9.6, 10.0, 10.3], "optB88-vdW": [11.1, 11.2, 11.4], "RPBE": [10.4, 10.7, 10.9], "range": [1.5, 1.2, 1.1], "range_without_RPBE": [1.5, 1.2, 1.1]}}, "from_the_gas": {"about": "Of an ideal gas that is trapped at every collision, and then either leaves or takes this step, on 15 sites a nm².", "collisions_per_site_and_s_at_10_Pa": [6900.0, 6200.0, 5700.0], "log10_chance_per_collision": {"rev-vdW-DF2": [0.0, 0.0, 0.0], "r²SCAN+rVV10": [0.0, 0.0, 0.0], "optB88-vdW": [0.0, 0.0, 0.0], "RPBE": [0.0, 0.0, 0.0], "range": [0.0, 0.0, 0.0], "range_without_RPBE": [0.0, 0.0, 0.0]}}}, "in_rev-vdW-DF2": {"apart": {"Al(CH2CHCH2)Cl2*": "Al to 2 Al and 2 Co; C to 1 Co (×3)", "AlCl2*": "Al to 2 Al and 1 Co; Cl to 1 Co", "CH2CHCH2*": "C to 1 Co (×3)"}, "along_the_path": {"before": {"eV_against_the_top_on_the_structures_mesh": 0.0, "parting_Al1–C7_Å": 2.49, "bonded": "Al to 2 Al and 2 Co; C to 1 Co (×3)"}, "top": {"eV_against_the_top_on_the_structures_mesh": 0.0, "parting_Al1–C7_Å": 2.73, "bonded": "Al to 2 Al and 2 Co; C to 1 Co (×3)"}, "after": {"eV_against_the_top_on_the_structures_mesh": -0.01, "parting_Al1–C7_Å": 3.12, "bonded": "Al to 2 Al and 1 Co; C to 1 Co (×3)"}}, "at_the_top": {"bonds_to_the_slab_Å": {"Al1–Co(s)": [2.3, 2.74], "Al1–Al(s)": [2.88, 2.89], "C2–Co(s)": [2.07], "C5–Co(s)": [2.1], "C7–Co(s)": [2.09]}, "own_bonds_Å": {"C2–C5": 1.43, "C5–C7": 1.48, "Al1–Cl10": 2.17, "Al1–Cl11": 2.16}, "bader_charge_e": -0.16, "bader_charges_e": {"Al1": 2.0, "C2": -0.22, "C5": -0.16, "C7": -0.25, "Cl10": -0.81, "Cl11": -0.81}, "work_function_eV": {"clean": 5.0, "with_it": 5.35}, "d_band_centre_of_the_bonded_atoms_when_clean_eV": -0.72, "largest_move_of_a_slab_atom_Å": 0.26, "wavenumbers_cm-1": "19 31 64 72 108 113 118 139 152 222 314 368 429 444 478 489 654 752 897 904 947 1006 1087 1153 1202 1340 1398 1428 2895 2947 2959 2967 3048", "structure_Å": "Al1 0.00 0.00 1.93; C2 3.40 4.04 1.95; H3 4.17 3.35 2.31; H4 3.54 5.06 2.32; C5 2.06 3.54 1.90; H6 1.26 4.22 2.23; C7 1.74 2.10 2.02; H8 0.92 1.97 2.75; H9 2.60 1.51 2.36; Cl10 -1.48 1.01 3.15; Cl11 1.42 -1.04 3.18; Al(s) -1.35 1.63 -0.02; Al(s) 1.99 -0.74 -0.03; Co(s) 1.17 1.63 0.06; Co(s) -0.49 -0.71 -0.20; Co(s) 2.78 3.94 -0.03"}}, "notes": ["No barrier was sought between the gas and its adsorbed state."], "doubts": ["Some of these results are doubtful; see the notes after them."], "notes_on_the_results": {"doubts": ["On a rigid slab the saddle has no imaginary mode, so its lowest one is left out of the rates."]}, "run_times": ["a search for a fragment's poses with the learned potential PET-MAD (75 atoms): 762 s on 16 vCPUs (AMD EPYC).", "a search for a step's saddles with the learned potential PET-MAD (75 atoms): 860 s on 16 vCPUs (AMD EPYC).", "rev-vdW-DF2 search for a saddle and its ends in our DFT code, with the learned potential PET-MAD choosing the steps, 2 runs (75 atoms): 322 to 596 s each on 16 vCPUs (AMD EPYC).", "rev-vdW-DF2 relaxation of a slab in our DFT code (64 atoms): 17 s on 16 vCPUs (AMD EPYC).", "rev-vdW-DF2 single point on a slab in our DFT code, with a search for lower electronic states, 3 runs (64 to 75 atoms): 11 to 344 s each on 16 vCPUs (AMD EPYC).", "r²SCAN+rVV10 single point on a slab in our DFT code, with a search for lower electronic states, 2 runs (64 to 75 atoms): 62 to 85 s each on 16 vCPUs (AMD EPYC).", "optB88-vdW single point on a slab in our DFT code, with a search for lower electronic states, 2 runs (64 to 75 atoms): 23 to 30 s each on 16 vCPUs (AMD EPYC).", "RPBE single point on a slab in our DFT code, with a search for lower electronic states, 2 runs (64 to 75 atoms): 15 to 31 s each on 16 vCPUs (AMD EPYC).", "searches for saddles and their ends with a learned potential, and not DFT (75 atoms): 33 s on one shared H100.", "rev-vdW-DF2 force constants of an adsorbate by finite differences in our DFT code, 2 runs (75 atoms): 336 to 523 s each on 16 vCPUs (AMD EPYC)."]}